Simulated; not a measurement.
{"formula": "Y2S2BrCl", "space_group": "Pmm2", "property": "electric field gradients and quadrupole couplings", "method": {"name": "r²SCAN+rVV10", "program": "dft", "known_error": "In our tests on 74 crystals, 83 quadrupole couplings of various elements lay typically 10% from the measured ones, and within 25% four times in five, though small ones can be far off."}, "notes": ["The gradients are for atoms at rest. Vzz is the tensor's principal value of largest size. A coupling is the size of eQVzz/h, for the isotope's tabulated quadrupole moment Q (Stone, IAEA, INDC(NDS)-0833, 2021). A site's number counts its element's sites in the structure's order.", "The remaining notes are on the crystal's structure and ground state.", "The gap in r²SCAN+rVV10 is typically 20 to 30% too narrow, by our tests."], "caution": "The crystal's structure or ground state is in some doubt; see the notes after the results.", "values": {"sites": {"Y1": {"Vzz_1e21_V_per_m2": -2.56, "asymmetry": 0.5}, "Y2": {"Vzz_1e21_V_per_m2": 1.12, "asymmetry": 0.73}, "S1": {"Vzz_1e21_V_per_m2": 0.82, "asymmetry": 0.5, "isotope": "33S", "quadrupole_coupling_size_MHz": 1.38, "highest_NQR_line_MHz": 0.719}, "S2": {"Vzz_1e21_V_per_m2": -0.96, "asymmetry": 0.62, "isotope": "33S", "quadrupole_coupling_size_MHz": 1.61, "highest_NQR_line_MHz": 0.853}, "Br": {"Vzz_1e21_V_per_m2": -8.37, "asymmetry": 0.16, "isotope": "79Br", "quadrupole_coupling_size_MHz": 62.5, "highest_NQR_line_MHz": 31.4}, "Cl": {"Vzz_1e21_V_per_m2": -3.62, "asymmetry": 0.79, "Vzz_axis": "along b", "isotope": "35Cl", "quadrupole_coupling_size_MHz": 7.15, "highest_NQR_line_MHz": 3.93}}}, "structure": {"cell": {"a": 4.03, "b": 5.354, "c": 7.711}, "sites": [["Y", "1a", 0, 0, 0], ["Y", "1d", 0.5, 0.5, 0.2982], ["S", "1b", 0, 0.5, 0.0585], ["S", "1c", 0.5, 0, 0.243], ["Br", "1b", 0, 0.5, 0.5518], ["Cl", "1c", 0.5, 0, 0.7746]], "relaxed_in": "r²SCAN+rVV10", "starting_structure": "a calculated one from the Open Quantum Materials Database"}, "ground_state": {"method": "r²SCAN+rVV10", "program": "dft", "energy_above_hull_meV_per_atom": 7, "magnetic_order": "none"}, "notes_on_the_results": {"notes": ["By Löwdin's projections, Cl's p orbital along the axis of Vzz holds 1.87 electrons, and the two across it 1.80 each on average. These counts move charge from anions to cations, so they compare only between sites with like neighbours, and to about 0.03 electron. In our tests an imbalance of under 0.2 electron followed the gradient poorly.", "The remaining notes are on the crystal's structure and ground state.", "The crystal's relaxation moved far from the starting structure."]}, "run_times": {"this_property": ["r²SCAN+rVV10 single point with electric field gradients (6 atoms, 240 k-points): 18 s on 4 vCPUs (Intel Xeon).", "r²SCAN+rVV10 single point (6 atoms, 240 k-points): 23 s on 4 vCPUs (Intel Xeon).", "Together these used 2.7 vCPU-minutes."]}}